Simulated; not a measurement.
{"formula": "CoAl2F9", "space_group": "C2/m", "property": "effective masses", "method": {"name": "r²SCAN+U without spin–orbit coupling or phonons, as the bare bands' conductivity masses, averaged over each edge's carriers at 300 K", "program": "The DFT code and BoltzTraP2 26.3.1"}, "notes": ["A carrier's mass is the harmonic mean over directions.", "The distance to the next band is the least at one k-point, among the states within 0.1 eV of the edge.", "The masses are averaged over magnetic domains.", "The moments are held in their order, which a real crystal may have lost at 300 K. Another order, even of nearly the same energy, can halve or double a heavy mass.", "Values are capped at 50 mₑ. A heavier mass is only rough, and the interpolation's noise can make it far too light.", "These masses can depend strongly on the U, and with the same U two codes differed by a quarter in one of our tests. Real carriers in such a crystal may hop as small polarons, which are left out.", "The remaining notes are on the crystal's structure and ground state.", "In our tests on five chlorides and bromides, the gap in r²SCAN with a U was up to 1.5 eV too narrow. We have tested no fluoride, whose gap may be several eV too narrow.", "r²SCAN+U can choose the wrong magnetic order, or give one to a crystal that really has none.", "With a U, an order of the d orbitals can distort a crystal far more than it really does."], "caution": "Some of these results are doubtful; see the notes after them.", "values": {"electron_mass_mₑ": "over 50", "electron_masses_by_direction_mₑ": {"at 2° from a": "over 50", "along b": "over 50", "at 2° from the normal to the ab plane": "over 50"}, "electron_density_of_states_mass_mₑ": 29, "effective_density_of_conduction_states_at_300_K_per_cm3": 3.9e+21, "distance_to_the_next_conduction_band_of_its_spin_eV": 0.11, "hole_mass_mₑ": 15, "hole_masses_by_direction_mₑ": {"at 2° from the normal to the bc plane": 6.8, "along b": 21, "at 2° from c": "over 50"}, "hole_density_of_states_mass_mₑ": 14, "effective_density_of_valence_states_at_300_K_per_cm3": 1.4e+21, "distance_to_the_next_valence_band_of_its_spin_eV": 0.28}, "structure": {"cell": {"a": 8.994, "b": 5.151, "c": 6.393, "beta": 90.1}, "sites": [["Co", "2a", 0, 0, 0], ["Al", "4i", 0.3335, 0, 0.3411], ["F", "2d", 0, 0.5, 0.5], ["F", "4f", 0.25, 0.25, 0.5], ["F", "4i", 0.1752, 0, 0.1724], ["F", "8j", 0.083, 0.254, 0.822]], "relaxed_in": "r²SCAN+U (U = 2.3 eV on Co)", "starting_structure": "a calculated one, made by putting other elements into a structure from the Materials Project or the Crystallography Open Database and relaxing it with the learned potential PET-OMat"}, "ground_state": {"method": "r²SCAN+U", "program": "dft", "energy_above_hull_meV_per_atom": 34, "magnetic_order": "antiferromagnetic"}, "notes_on_the_results": {"notes": ["Electrons: 130 mₑ at 2° from a, 260 along b and 390 at 2° from the normal to the ab plane, with a harmonic mean of 210. Their density-of-states mass, with all bands and valleys, is 29.1 mₑ. At the edge's own wavevector, the next band of its spin lies 0.21 eV higher. Among the states within 0.1 eV of the edge, that vertical distance falls to about 0.11 eV.", "Holes: 6.85 mₑ at 2° from the normal to the bc plane, 20.7 along b and 130 at 2° from c, with a harmonic mean of 14.8. Their density-of-states mass, with all bands and valleys, is 14.4 mₑ. At the edge's own wavevector, the next band of its spin lies 0.55 eV lower. Among the states within 0.1 eV of the edge, that vertical distance falls to about 0.28 eV.", "The gap of these bands, 2.29 eV, is well under HSE06's, 3.96, but HSE06 can overstate the gaps of such compounds, so either may be the nearer.", "The magnetic cell is twice as large as the crystal's primitive cell. That folds the bands, so the next band can be the same one, brought from another wavevector.", "The remaining notes are on the crystal's structure and ground state.", "The crystal's structure is within 0.1 Å of space group P-3m1.", "The crystal's relaxation began in space group P-3m1 with 12 atoms in the primitive cell, and didn't keep that symmetry."], "on_the_method": {"known_error": "We have no test on magnets or on bands as narrow as its electrons' and holes', whose masses depend strongly on the functional and the U, and whose real carriers often hop as small polarons."}}, "run_times": {"this_property": ["r²SCAN+U single point with band energies, 5 runs (24 atoms, 120 k-points, spin-polarised): from 20 s (bands at 1 k-point) to 2.0 min (bands at 295 k-points) on 16 vCPUs, summing to 4.5 min.", "BoltzTraP2, band interpolation and Boltzmann transport (24 atoms, 12 bands, 354 irreducible k-points): 5 s on 4 vCPUs (AMD EPYC).", "Together these used 72 vCPU-minutes."]}}